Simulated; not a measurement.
{"formula": "Sr8V6O19", "space_group": "C2", "property": "band gap and magnetic moments under pressure", "method": {"name": "r²SCAN+U (U = 1 eV on V), from cells of slightly less and more volume with the shape and atoms relaxed, at 0 K", "program": "dft", "known_error": "In our tests of r²SCAN on nine mostly stiff crystals without moments, the gap's dE/d ln V was on average 1.0 eV from the measured one and its dE/dP 7 meV per GPa, though a soft crystal's error per GPa can be many times that, and those tests say nothing of a magnet's slopes."}, "notes": ["The remaining notes are on the crystal's structure and ground state.", "In our tests on oxides, the gap in r²SCAN with a U missed measured ones by 0.5 eV on average, and was about as often too wide as too narrow.", "r²SCAN+U can choose the wrong magnetic order, or give one to a crystal that really has none.", "With a U, an order of the d orbitals can distort a crystal far more than it really does."], "values": {"gap_slope_with_pressure_meV_per_GPa": -21.6, "gap_slope_with_log_volume_eV": 3.04, "least_direct_gap_slope_with_log_volume_eV": null, "log_moment_slope_with_log_volume": 0.28, "hydrostatic_bulk_modulus_GPa": 141}, "structure": {"cell": {"a": 5.508, "b": 27.865, "c": 5.508, "beta": 90.47}, "sites": [["Sr", "2a", 0, 0, 0], ["Sr", "2a", 0, 0.1324, 0], ["Sr", "2a", 0, 0.7281, 0], ["Sr", "2a", 0, 0.8626, 0], ["Sr", "2b", 0, 0.229, 0.5], ["Sr", "2b", 0, 0.3627, 0.5], ["Sr", "2b", 0, 0.4995, 0.5], ["Sr", "2b", 0, 0.6303, 0.5], ["V", "2a", 0, 0.2924, 0], ["V", "2a", 0, 0.4273, 0], ["V", "2a", 0, 0.57, 0], ["V", "2b", 0, 0.0729, 0.5], ["V", "2b", 0, 0.7849, 0.5], ["V", "2b", 0, 0.9385, 0.5], ["O", "2a", 0, 0.2222, 0], ["O", "2a", 0, 0.3623, 0], ["O", "2a", 0, 0.4928, 0], ["O", "2a", 0, 0.64, 0], ["O", "2b", 0, 0.1413, 0.5], ["O", "2b", 0, 0.7193, 0.5], ["O", "2b", 0, 0.9994, 0.5], ["O", "4c", 0.2314, 0.7977, 0.7304], ["O", "4c", 0.2394, 0.5674, 0.2387], ["O", "4c", 0.2404, 0.9246, 0.7403], ["O", "4c", 0.2405, 0.9245, 0.2597], ["O", "4c", 0.247, 0.7938, 0.2519], ["O", "4c", 0.2483, 0.0669, 0.2524]], "relaxed_in": "r²SCAN+U (U = 1 eV on V)", "starting_structure": "a calculated one from the Materials Project"}, "ground_state": {"method": "r²SCAN+U", "program": "dft", "energy_above_hull_meV_per_atom": 6, "band_gap_eV": 0.32, "magnetic_order": "ferrimagnetic"}, "notes_on_the_results": {"notes": ["With 1% less and more volume (steps of 0.01 in ln V), and the shape and atoms relaxed, in the same magnetic order, the pressure changes by +1.44 and −1.37 GPa, which is a bulk modulus of 141 GPa. Each 1% of volume changes a by 0.32%, b by 0.37% and c by 0.32%, and the angles too.", "The r²SCAN+U gap changes by −30 meV when squeezed and by +31 meV when stretched, so dE/d ln V is 3.04 eV and dE/dP is −21.6 meV per GPa.", "The least direct gap is given no slope, since the cell folds the bands of a smaller one.", "The integral of the spin density's size, which is 0.27 μB per atom, changes by −0.28% when squeezed and by +0.28% when stretched, so d ln m/d ln V is 0.28.", "The remaining notes are on the crystal's structure and ground state.", "The crystal's relaxation began in space group Amm2 with 33 atoms in the primitive cell, and didn't keep that symmetry."]}, "run_times": {"this_property": ["r²SCAN+U relaxation in a fixed cell, 9 runs (33 atoms, 112 k-points, spin-polarised): from 3.1 min (1 step) to 10 min (9 steps) on 16 vCPUs (AMD EPYC), summing to 73 min.", "r²SCAN+U single point with band energies, 3 runs (33 atoms, 112 k-points, bands at 51 k-points, spin-polarised): 2.1 to 2.7 min each on 16 vCPUs (AMD EPYC), summing to 7.0 min.", "Together these used 21 vCPU-hours."]}}